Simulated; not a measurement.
{"formula": "C13H15Cl4N3O2Sn", "space_group": "P-1", "property": "Mössbauer parameters", "of": {"nucleus": "119Sn"}, "method": {"name": "r²SCAN+rVV10", "program": "dft", "known_error": "In our tests its isomer shifts missed 27 measured ones by 0.12 mm/s on average, and its splittings were typically a quarter off, and too large for tin(II)."}, "notes": ["The parameters are for atoms at rest. Velocities are for the γ ray of 23.87 keV. The splitting has the sign of eQVzz, for the excited level's tabulated quadrupole moment Q of −132 mb (Stone, IAEA, INDC(NDS)-0833, 2021).", "The isomer shift is against CaSnO₃ or SnO₂, from the density at the nucleus by a straight line that is fitted to the measured shifts of 27 sites. How well it ranks similar crystals hasn't been tested.", "Spin–orbit coupling is left out, which can move the gradients at and beside Sn. In our tests it moved some heavy elements' by next to nothing, and Bi's in Bi₂Se₃ by over half.", "The remaining notes are on the crystal's structure and ground state.", "In a crystal of molecules, the gap in r²SCAN+rVV10 was typically 35 to 45% narrower than by G₀W₀ in our tests."], "structure": {"cell": {"a": 7.604, "b": 9.918, "c": 13.343, "alpha": 68.93, "beta": 83.81, "gamma": 67.56}, "sites": [["N", "2i", 0.1252, 0.0799, 0.1207], ["N", "2i", 0.1726, 0.67, 0.5684], ["N", "2i", 0.3727, 0.8598, 0.9041], ["H", "2i", 0.0691, 0.1331, 0.1766], ["H", "2i", 0.0794, 0.8813, 0.2174], ["H", "2i", 0.1733, 0.275, 0.0169], ["H", "2i", 0.2245, 0.5059, 0.4969], ["H", "2i", 0.2257, 0.7384, 0.0928], ["H", "2i", 0.2356, 0.7008, 0.9304], ["H", "2i", 0.3057, 0.9768, 0.4907], ["H", "2i", 0.3159, 0.1566, 0.881], ["H", "2i", 0.3354, 0.0083, 0.7417], ["H", "2i", 0.409, 0.6253, 0.3496], ["H", "2i", 0.4456, 0.6681, 0.8563], ["H", "2i", 0.4604, 0.8591, 0.3498], ["H", "2i", 0.4611, 0.622, 0.997], ["H", "2i", 0.4856, -0.0082, 0.1823], ["H", "2i", 0.4446, 0.1524, 0.2226], ["Sn", "2i", 0.027, 0.5675, 0.7129], ["C", "2i", 0.0984, 0.8615, 0.6545], ["C", "2i", 0.1382, 0.9325, 0.1423], ["C", "2i", 0.1905, 0.1569, 0.0285], ["C", "2i", 0.1916, 0.8001, 0.5669], ["C", "2i", 0.2193, 0.856, 0.0722], ["C", "2i", 0.2463, 0.6099, 0.4918], ["C", "2i", 0.2717, 0.0879, 0.9545], ["C", "2i", 0.2912, 0.9321, 0.9742], ["C", "2i", 0.2928, 0.8728, 0.4887], ["C", "2i", 0.3489, 0.6773, 0.4104], ["C", "2i", 0.3749, 0.8084, 0.4101], ["C", "2i", 0.3785, 0.7041, 0.9233], ["C", "2i", 0.4477, 0.9363, 0.8043], ["O", "2i", 0.0108, 0.7794, 0.7243], ["O", "2i", 0.1036, 0.9811, 0.6582], ["Cl", "2i", 0.086, 0.3363, 0.6739], ["Cl", "2i", 0.1367, 0.4804, 0.1217], ["Cl", "2i", 0.2703, 0.2942, 0.3914], ["Cl", "2i", 0.3378, 0.4469, 0.8067]], "relaxed_in": "r²SCAN+rVV10", "starting_structure": "a measured one from the Crystallography Open Database"}, "values": {"sites": {"Sn": {"isomer_shift_mm_per_s": 0.55, "quadrupole_splitting_mm_per_s": -0.12, "Vzz_1e21_V_per_m2": 1.4, "asymmetry": 0.13, "Vzz_axis": "at 33° to its shortest bond (to O)"}}}, "ground_state": {"method": "r²SCAN+rVV10", "program": "dft", "energy_above_hull_meV_per_atom": 200, "magnetic_order": "none"}, "notes_on_the_results": {"notes": ["By Löwdin's projections, Sn's valence shell holds 1.00 s and 1.68 p electrons, of which the p orbital along the axis of Vzz holds 0.54 electrons, and the two across it 0.57 each on average. These counts move charge from anions to cations, so they compare only between sites with like neighbours, and to about 0.03 electron. In our tests an imbalance of under 0.2 electron followed the gradient poorly. In a few test crystals an s electron was worth about +3.6 mm/s of shift, and a p electron −0.4."]}, "run_times": {"this_property": ["r²SCAN+rVV10 single point with electric field gradients (76 atoms, 60 k-points): 35 s on 16 vCPUs (AMD EPYC).", "r²SCAN+rVV10 single point (76 atoms, 60 k-points): 76 s on 16 vCPUs (AMD EPYC).", "Together these used 30 vCPU-minutes."]}}